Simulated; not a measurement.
{"formula": "BaSrMnWO6", "space_group": "F-43m", "property": "magnetocrystalline anisotropy and orbital moments", "method": {"name": "r²SCAN with spin–orbit coupling, in the projected form, by second variation", "program": "dft", "known_error": "On insulators with first-row d³ or high-spin d⁵ ions in our tests, it missed the measured anisotropy by up to 0.35 meV per magnetic atom. On eight of those in the DFT code, second variation missed by up to 0.13 meV, which was half of that crystal's measured value, and gave the wrong sign for one with a tiny anisotropy. r²SCAN has no unique form for spins that can tilt. On 60 random magnets with small cells, in the DFT code but with older PAW data and coarser k-meshes, the spin–orbit part in its multicollinear form, which we trust less, differed from the projected form's by a median of 21%, and had the other sign for 6. In the projected form, second variation came within 10% of self-consistent runs for 56 of the 58 of those that had both."}, "notes": ["In the calculated order, spins are opposed in half of the Mn–Mn pairs at 5.76 Å and in all at 8.14 Å. The real crystal's pattern can be another.", "Spin–orbit coupling is added to the collinear state by second variation. In r²SCAN the spin moments within atomic spheres are Mn ±4.15 μB. This calculation leaves out the U, so its moments and gap differ from the ground state's. Without spin–orbit coupling, and on a rough k-mesh, the gap is about 1.5 eV.", "The anisotropy is for 0 K, and includes the dipolar energy. We haven't tested the orbital moments against measurements.", "The remaining notes are on the crystal's structure and ground state.", "In our tests on oxides of divalent Mn or Ni, the gap in r²SCAN with a U was mostly too narrow, by up to 1.8 eV.", "r²SCAN+U can choose the wrong magnetic order, or give one to a crystal that really has none."], "structure": {"cell": {"a": 8.142}, "sites": [["Ba", "4a", 0, 0, 0], ["Sr", "4b", 0.5, 0.5, 0.5], ["Mn", "4c", 0.25, 0.25, 0.25], ["W", "4d", 0.75, 0.75, 0.75], ["O", "24g", 0.5141, 0.25, 0.25]], "relaxed_in": "r²SCAN+U (U = 1.7 eV on Mn and 3 eV on W)", "starting_structure": "a calculated one from the Materials Project"}, "values": {"anisotropy_constant_MJ_per_m3": -0.064, "anisotropy_energy_meV_per_magnetic_atom": -0.054, "easy_plane_at_right_angles_to": "[1 −1 1]", "direction_is_clear_of_the_known_error": false, "orbital_moments_μB": {"spins along [1 −1 1]": {"Mn": 0.011}, "spins along [110]": {"Mn": 0.011}}}, "ground_state": {"method": "r²SCAN+U", "program": "dft", "energy_above_hull_meV_per_atom": 19, "magnetic_order": "antiferromagnetic"}, "notes_on_the_results": {"notes": ["The spins come out lying in the plane at right angles to [1 −1 1]. Along [1 −1 1] they cost 0.054 meV per magnetic atom more, so K = −0.064 MJ/m³. In our tests on insulators semilocal functionals have missed by as much as this K, so which direction is easiest is in some doubt. The order has less symmetry than the crystal, and this is for the domain whose spins are reversed by the shortest step along [101] and kept by that along [011].", "In meV per magnetic atom, the energy along [110] less that along [1 −1 1] is made of −0.005 from spin–orbit coupling in second variation and −0.049 from the dipolar fields between the atoms (without a sample's shape). Half the change in each element's spin–orbit energy is Ba +0.000, Sr +0.000, Mn +0.000, W −0.004, O +0.000. That splits what two elements cause together equally between them, and would add up to the first part if second order were exact.", "Orbital moments are means over a site's atoms, projected on orthogonalised (Löwdin) atomic orbitals, in second variation, and positive where parallel to the atom's spin.", "The dipolar part is summed over the spin density of the run without spin–orbit coupling. It leaves out each atom's field on itself, taking an atom to be all the points that lie nearest to it.", "In its projected form, r²SCAN sees the spin density only along the direction that is being tested, so a tilt of the spins away from that direction has no exchange field.", "The finest k-mesh has 256 points, with a smearing of 0.05 eV. The directions are compared by their free energies at that smearing. The PAW data and the cutoff, of 594 eV, are the defaults of the DFT code."]}, "run_times": {"this_property": ["r²SCAN single point (20 atoms, 32 k-points, spin-polarised): 30 s on 4 vCPUs (Intel Xeon).", "NumPy and SciPy, dipolar sum over the spin density: 24 s on 4 vCPUs (Intel Xeon).", "r²SCAN single point with force-theorem magnetic anisotropy, continued from the converged state, 2 runs (20 atoms, 32 k-points, spin-polarised): 86 s and 4.1 min (256-point k-mesh for the non-self-consistent bands) on 4 vCPUs (Intel Xeon).", "Together these used 26 vCPU-minutes."]}}